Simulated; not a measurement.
{"formula": "Na2CdGe2S6", "space_group": "Cc", "property": "relaxed structure and ground state", "method": {"name": "rVV10", "program": "VASP 6.6.1", "in_general": "The crystal is relaxed with density functional theory in VASP, a plane-wave PAW code, using rVV10, a nonlocal van der Waals functional, with spin. DFT starts from a learned potential's guess (PET-MAD or PET-OMat) where that lies near the starting structure, and from the starting structure too where the guess goes far. A few collinear magnetic orders are tried wherever a moment survives, and the relaxation keeps the starting symmetry unless such an order lowers it. All this is at 0 K, for perfectly ordered crystals, without zero-point energy, spin–orbit coupling or a Hubbard U. VASP gives the energies, forces and stresses, and our own optimiser moves the atoms and the cell, with the stress corrected for the finite cutoff."}, "values": {"volume_Å3_per_atom": 24.4, "density_g_per_cm3": 3.07, "formation_energy_eV_per_atom": -0.709, "band_gap_eV": 1.91, "least_direct_gap_eV": 1.91, "magnetic_order": "none"}, "structure": {"cell": {"a": 7.256, "b": 12.761, "c": 11.716, "beta": 98.23}, "sites": [["Na", "4a", 0, 0.0067, 0], ["Na", "4a", 0.1108, 0.3023, 0.6371], ["Cd", "4a", 0.1705, 0.2525, 0.2938], ["Ge", "4a", 0.0497, 0.64, 0.5127], ["Ge", "4a", 0.3531, 0.0232, 0.7651], ["S", "4a", 0.0865, 0.058, 0.2753], ["S", "4a", 0.1216, 0.4332, 0.8457], ["S", "4a", 0.3164, 0.3437, 0.1307], ["S", "4a", 0.3411, 0.1872, 0.8202], ["S", "4a", 0.3761, 0.2847, 0.4878], ["S", "4a", 0.3907, -0.0018, 0.5742]], "relaxed_in": "rVV10", "starting_structure": "a measured one from the Crystallography Open Database", "before_relaxation": {"space_group": "Cc", "cell": {"a": 7.312, "b": 12.672, "c": 11.528, "beta": 98.87}, "sites": [["Na", "4a", 0, 0.0115, 0], ["Na", "4a", 0.1003, 0.3, 0.6318], ["Cd", "4a", 0.1667, 0.2487, 0.2923], ["Ge", "4a", 0.0409, 0.6372, 0.5148], ["Ge", "4a", 0.3569, 0.0246, 0.7662], ["S", "4a", 0.0958, 0.0547, 0.2756], ["S", "4a", 0.1126, 0.4341, 0.8487], ["S", "4a", 0.3017, 0.3436, 0.1314], ["S", "4a", 0.3496, 0.1869, 0.8219], ["S", "4a", 0.3713, 0.2794, 0.4874], ["S", "4a", 0.3872, 0.0006, 0.5772]]}}, "measured": ["Measured at an unlisted temperature: a = 7.312 Å, b = 12.672 Å, c = 11.528 Å and β = 98.87° (Li et al., Dalton Transactions, 2017; COD 7041835). The relaxed volume is 1.7% larger. In the measured cell, the relaxed fractional coordinates put every atom within 0.10 Å of its measured place."], "notes_on_the_results": {"notes": ["Relaxed Na₂CdGe₂S₆: space group Cc, 22 atoms in the primitive cell, 24.40 Å³ per atom, 3.07 g/cm³", "Neighbours: Na1 has 6 S at 2.81 to 3.26 Å. Na2 has 5 S at 2.79 to 3.00 Å. Cd has 4 S (1 at 2.56, 2 at 2.57 and 1 at 2.59 Å) [CdS₄ tetrahedron, angles 95 to 119°]. Ge1 and Ge2 have 4 S at 2.20 to 2.34 Å [GeS₄ tetrahedron, angles 97 to 116°]. S1 has 1 Ge at 2.21 Å, 1 Cd at 2.56 Å (Ge–S–Cd 105°) and 2 Na at 2.91 and 3.26 Å. S2 and S6 have 2 Ge at 2.30 to 2.34 Å (105 to 109° apart) and 2 Na at 2.84 to 3.20 Å. S3 and S5 have 1 Ge at 2.22 to 2.23 Å, 1 Cd at 2.57 to 2.59 Å and 2 Na at 2.79 to 3.00 Å. S4 has 1 Ge at 2.20 Å, 1 Cd at 2.57 Å (Ge–S–Cd 100°) and 1 Na at 2.92 Å. The shortest Cd–Ge distance is 3.56 Å, Ge–Ge 3.69 Å, Na–Ge 3.75 Å and Na–Cd 3.97 Å.", "Formation energy: −0.709 eV per atom, from bcc Na (space group Im-3m), hcp Cd (space group P6_3/mmc), Ge (space group Fd-3m) and orthorhombic S₈ (space group Fddd).", "Magnetism: no moments survive from a start with parallel spins.", "Band gap (rVV10): 1.91 eV, direct, at Γ."]}, "run_times": {"this_calculation": ["The learned potential PET-MAD, first guess at the structure, which DFT may not use (22 atoms): 12 s on 4 vCPUs (AMD EPYC).", "VASP, rVV10 single point, 2 runs (22 atoms): 2.7 min (40 k-points) and 4.0 min (12 k-points, spin-polarised, light settings) on 32 vCPUs (AMD EPYC).", "The learned potential PET-OMat, finite-difference Hessian to precondition DFT's relaxation (22 atoms): 16 s on 4 vCPUs (AMD EPYC).", "VASP, rVV10 relaxation (22 atoms, 12 k-points, 4 steps): 4.8 min on 32 vCPUs (AMD EPYC).", "VASP, rVV10 single point with band energies (22 atoms, 24 k-points, bands at 64 k-points): 3.5 min on 32 vCPUs (Intel Xeon).", "Together these used 8.0 vCPU-hours."]}}